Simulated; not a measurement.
{"formula": "GaAlO3", "space_group": "C2/m", "property": "surface energy and band edges", "of": {"face": "(1 0 0)", "termination": "O, with AlO at 0.14 Å beneath it as cut"}, "method": {"name": "r²SCAN on a slab, with HSE06 for the band edges that are marked so", "program": "dft", "known_error": "In our tests on ten faces, ionisation energies were on average 0.4 eV off in HSE06 and 0.8 in r²SCAN, and up to 1.1 and 1.7 too low (MgO), and seven faces' affinities 0.3 and 0.4 eV off on average, and up to 0.9 and 1.2; the surface energy is untested."}, "notes": ["The cut breaks 11.8 Al–O (1.93 Å) bonds per nm², for the two new faces together.", "The slab is bare and stoichiometric. A learned potential (PET-OMat) chose its cut and starting positions, from which r²SCAN relaxed it, with its middle held. A reconstruction may have been missed.", "The remaining notes are on the crystal's structure and ground state.", "The gap in r²SCAN is typically 20 to 30% too narrow, by our tests."], "values": {"surface_energy_J_per_m2": 0.84, "ionisation_energy_eV": 7.06, "electron_affinity_eV": 3.07, "ionisation_energy_hse06_eV": 7.86, "electron_affinity_hse06_eV": 2.72, "gap_at_face_eV": 3.99, "tensile_surface_stress_averaged_over_directions_N_per_m": 2.9, "outer_atoms_move_out_from_slab_middle_A": {"O": -0.04}}, "structure": {"cell": {"a": 12.003, "b": 2.954, "c": 5.724, "beta": 104.26}, "sites": [["Ga", "4i", 0.0915, 0, 0.2969], ["Al", "4i", 0.3399, 0, 0.1816], ["O", "4i", 0.1651, 0, 0.6174], ["O", "4i", 0.1751, 0, 0.0611], ["O", "4i", 0.4988, 0, 0.2409]], "relaxed_in": "r²SCAN", "starting_structure": "an ordered model of a disordered alloy, made by putting other elements into a structure from the Materials Project or the Crystallography Open Database and relaxing it with the learned potential PET-OMat", "slab": {"atoms": 40, "thickness_A": 23.3, "surface_cell": {"a": 2.95, "b": 5.72, "gamma": 90.0}}}, "ground_state": {"method": "r²SCAN", "program": "dft", "energy_above_hull_meV_per_atom": 2, "magnetic_order": "none"}, "run_times": {"this_property": ["The learned potential PET-OMat, first guess at the structure, which DFT may not use (10 atoms): 9 s on 4 vCPUs (Intel Xeon).", "The learned potential PET-OMat, screening and relaxations of candidate slabs, 3 runs (at most 128 atoms): from 94 s (1 face) to 5.7 min (15 faces) on 16 vCPUs (AMD EPYC), summing to 8.8 min.", "r²SCAN relaxation in a fixed cell, 8 runs (18 k-points, cell with vacuum): from 7 s (30 atoms, 5 steps) to 22 s (50 atoms, 6 steps) on 16 vCPUs (AMD EPYC), summing to 1.8 min.", "r²SCAN single point, 11 runs: from 5 s (10 atoms, 140 k-points) to 36 s (30 atoms, 28 k-points, cell with vacuum) on 4 vCPUs, summing to 3.4 min.", "r²SCAN single point, 4 runs (cell with vacuum): from 12 s (40 atoms, 28 k-points) to 15 s (50 atoms, 21 k-points) on 16 vCPUs (AMD EPYC), summing to 54 s.", "r²SCAN single point with band energies, 4 runs (cell with vacuum): from 22 s (40 atoms, 28 k-points, bands at 43 k-points) to 36 s (50 atoms, 21 k-points, bands at 44 k-points) on 16 vCPUs (AMD EPYC), summing to 1.9 min.", "r²SCAN single point with band energies, 2 runs (10 atoms, 80 k-points, bands at 1 k-point): 7 s each on 4 vCPUs (AMD EPYC).", "HSE06 single point with band energies (10 atoms, 80 k-points, bands at 2 k-points): 11 s on 16 vCPUs (AMD EPYC).", "HSE06 single point, 4 runs (30 atoms, cell with vacuum): from 87 s (15 k-points) to 1.9 min (10 k-points) on 16 vCPUs (AMD EPYC), summing to 6.4 min.", "Together these used 5.6 vCPU-hours.", "These runs were for 4 cuts of its faces together."]}}